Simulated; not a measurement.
{"formula": "Rb3CuF5", "space_group": "P4/mbm", "property": "magnetic ground state among collinear orders", "method": {"name": "r²SCAN", "program": "dft", "known_error": "On insulators without a U in our tests, it told rightly whether a magnet has a net moment or is an antiferromagnet in 124 of 135, missed measured ordered moments by 0.4 μB on average, and gave an order to 9 of 22 that really have none. Its competing phases and elements may have used any of our builds. Put on one zero, their energies agreed within 0.13 meV per atom in nine of ten, but about one magnetic run in fifty ended in another state."}, "notes": ["The moments are spins alone, and a site's is that within a sphere whose radius is about 0.4 of its atom's shortest bond.", "A label such as F2 counts that element's sites, in the structure's order."], "caution": "Some of these results are doubtful; see the notes after them.", "values": {"magnetic_order": "ferromagnetic", "kind_of_order_is_decided_in_this_method": false, "net_moment_μB_per_formula_unit": 1.0, "magnetisation_T": 0.068, "site_moments_μB": {"Cu": 0.73, "F2": 0.07}, "list_of_orders": [{"order": "spins opposed in all of the Cu–Cu pairs at 5.19 Å, all at 6.37 Å and none at 7.34 Å", "energy_meV_per_magnetic_atom": -0.1}, {"order": "spins opposed in half of the Cu–Cu pairs at 5.19 Å, all at 6.37 Å and all at 7.34 Å", "energy_meV_per_magnetic_atom": 0.0}, {"order": "spins opposed in half of the Cu–Cu pairs at 5.19 Å, all at 6.37 Å and half at 7.34 Å", "energy_meV_per_magnetic_atom": 0.0}, {"order": "spins opposed in half of the Cu–Cu pairs at 5.19 Å, none at 6.37 Å and all at 7.34 Å", "energy_meV_per_magnetic_atom": 0.0}, {"order": "parallel spins", "energy_meV_per_magnetic_atom": 0}]}, "structure": {"cell": {"a": 7.337, "c": 6.366}, "sites": [["Rb", "2a", 0, 0, 0], ["Rb", "4h", 0.1739, 0.6739, 0.5], ["Cu", "2d", 0, 0.5, 0], ["F", "2b", 0, 0, 0.5], ["F", "8k", 0.3709, 0.8709, 0.2039]], "relaxed_in": "r²SCAN", "starting_structure": "a calculated one from the Alexandria database"}, "ground_state": {"method": "r²SCAN", "program": "dft", "energy_above_hull_meV_per_atom": 39}, "notes_on_the_results": {"notes": ["By their coarse meshes of k-points, the list's energies can be several meV off.", "The lowest orders that were compared lie within 1 meV per magnetic atom of each other, so in this method the crystal would order only below about 10 K, if at all, unless other pairs of spins couple more strongly.", "The magnetic order is undecided, since the lowest states are too close to rank with confidence. One of them has opposed spins and no net moment, and the values are for another.", "This is the lowest state found from nine collinear starts. The list's distances and energies, per Cu, are from rougher runs with fewer k-points, on the structure relaxed from parallel spins. The differences below zero are too small for those runs to tell, and the lowest had no final run. The list leaves out further states, from 0.0 up.", "Without a U, the gap in r²SCAN of a compound with moments on an open d shell can be several times too narrow."]}}